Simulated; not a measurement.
{"formula": "CaAlB3O7", "space_group": "Cmme", "property": "dielectric response", "method": {"name": "r²SCAN perturbation theory, at 0 K", "program": "dft", "known_error": "In our tests against measurements, in r²SCAN, electronic permittivities of main-group and closed-shell compounds were typically 4% too high (65 crystals), and static ones under 20 were 4% off (85, mostly measured at room temperature)."}, "notes": ["The indices and the reflectance, at normal incidence, hold well below the gap and above the vibrations, and the polarisability is by Clausius and Mossotti's relation. A single permittivity is a mean over directions, and the single index and the reflectance follow from the mean electronic permittivity. The principal indices are listed lowest first, and the birefringence is their spread.", "Tensors have x along a and y in the plane of a and b, and a Born tensor is that of the atom at its site's listed position, with a row for each direction of the field. An element's sites are numbered in the structure's order.", "The listed frequencies are harmonic, at Γ and transverse, with each degenerate set given once. Stability away from Γ wasn't calculated.", "The remaining notes are on the crystal's structure and ground state.", "The gap in r²SCAN is typically 20 to 30% too narrow, by our tests."], "values": {"static_permittivity": 11.1, "electronic_permittivity": 3.0, "ionic_permittivity": 8.14, "refractive_index": 1.73, "principal_refractive_indices": [1.727, 1.733, 1.738], "birefringence": 0.01, "reflectance_below_the_gap": 0.072, "electronic_polarisability_Å3_per_formula_unit": 9.73, "static_permittivity_tensor": [[14.4, 0, 0], [0, 10.1, 0], [0, 0, 8.99]], "electronic_permittivity_tensor": [[3.0, 0, 0], [0, 3.02, 0], [0, 0, 2.98]], "born_charges_e": [{"site": "Ca", "mean": 2.56, "tensor": [[2.75, 0, -0.11], [0, 2.61, 0], [-0.06, 0, 2.33]]}, {"site": "Al", "mean": 2.97, "tensor": [[2.59, 0, 0], [0, 2.81, 0.08], [0, 0.04, 3.51]]}, {"site": "B1", "mean": 2.42, "tensor": [[2.8, 0, 0], [0, 2.31, 0], [0, 0, 2.14]]}, {"site": "B2", "mean": 2.42, "tensor": [[2.12, 0, 0], [0, 2.7, -0.03], [0, 0, 2.44]]}, {"site": "O1", "mean": -1.86, "tensor": [[-1.34, 0, 0], [0, -2.78, 0], [0, 0, -1.45]]}, {"site": "O2", "mean": -1.8, "tensor": [[-1.41, 0, 0], [0, -1.66, 0.13], [0, 0.12, -2.33]]}, {"site": "O3", "mean": -1.83, "tensor": [[-2.05, 0.42, -0.13], [0.41, -1.76, 0.04], [-0.1, 0.1, -1.68]]}], "infrared_active_frequencies_cm-1": [107, 152, 189, 192, 224, 248, 295, 307, 337, 404, 436, 446, 466, 472, 521, 546, 595, 613, 633, 641, 734, 750, 773, 803, 858, 936, 986, 1004, 1020, 1132, 1180, 1242], "permittivity_that_each_adds": [1.94, 0.78, 1.42, 0.36, 0.12, 0.27, 0.0, 0.01, 0.29, 0.01, 0.0, 0.33, 0.12, 0.47, 0.05, 0.0, 0.04, 0.0, 0.24, 0.09, 0.59, 0.37, 0.01, 0.04, 0.0, 0.29, 0.0, 0.04, 0.02, 0.01, 0.02, 0.23], "other_optical_frequencies_cm-1": [139, 145, 281, 285, 326, 343, 349, 354, 364, 369, 375, 438, 457, 479, 484, 525, 587, 591, 610, 647, 666, 686, 736, 750, 755, 773, 792, 833, 912, 940, 973, 996, 1012, 1031, 1120, 1200, 1214], "highest_polar_longitudinal_frequency_cm-1": 1400}, "measured": ["Measured: refractive index 1.717 (johachidolite, at 589 nm, single value)."], "structure": {"cell": {"a": 7.958, "b": 11.718, "c": 4.368}, "sites": [["Ca", "4e", 0.25, 0.25, 0], ["Al", "4c", 0, 0, 0], ["B", "4b", 0.25, 0, 0.5], ["B", "8m", 0, 0.1367, 0.4578], ["O", "4g", 0, 0.25, 0.329], ["O", "8m", 0, 0.1313, 0.7762], ["O", "16o", 0.1465, 0.073, 0.3]], "relaxed_in": "r²SCAN", "starting_structure": "a measured one from the Crystallography Open Database"}, "ground_state": {"method": "r²SCAN", "program": "dft", "energy_above_hull_meV_per_atom": 0, "magnetic_order": "none"}, "notes_on_the_results": {"notes": ["Of the 8.14 that the ions add to the mean permittivity, 1.94 comes from the vibration at 107 cm⁻¹ (kinetic energy 89% Ca), 1.42 from that at 189 cm⁻¹ (79% Ca and 16% O) and 0.78 from that at 152 cm⁻¹ (86% Ca). The polar vibrations' mean frequency, weighted by what each adds and taken over inverse squares, is 174 cm⁻¹.", "The lowest optical vibration's kinetic energy is 89% Ca, and the highest one's 77% B and 22% O.", "The structure's symmetry forbids piezoelectricity."]}, "run_times": {"this_property": ["r²SCAN DFPT Γ-point phonons, permittivity and Born charges with their ground state (24 atoms, 54 k-points, 54-point k-mesh for the density and further k-points of its own for the field's response): 28 s on 16 vCPUs (AMD EPYC)."]}}